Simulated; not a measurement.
{"formula": "Rb3Sm2ErTe6", "space_group": "C2/m", "property": "effective masses", "method": {"name": "r²SCAN+rVV10 without spin–orbit coupling or phonons, as the bare bands' conductivity masses, averaged over each edge's carriers at 300 K", "program": "Our DFT code and BoltzTraP2 26.3.1", "known_error": "We have no test with 4f electrons in the core, and in our tests against HSE06 with spin–orbit coupling, r²SCAN's mean masses were 8% off for the electrons of 12 semiconductors and 13% off for the holes of nine, which were mostly too light."}, "notes": ["A carrier's mass is the harmonic mean over directions.", "The distance to the next band is the least at one k-point, among the states within 0.1 eV of the edge.", "Spin–orbit coupling on its heavy atoms can change the masses markedly.", "Real 4f levels, which are left out, can lie within the gap, and then take the place of a band edge.", "Coordinates of k are in the reciprocal axes of the conventional cell.", "The remaining notes are on the crystal's structure and ground state.", "Sm and Er are calculated as trivalent, with their 4f electrons held in the core, so those moments and levels are left out. Their PAW files are pslibrary's, regenerated with an added f projector that was set by agreement with VASP.", "Sm's empty 4f level may really lie below the conduction band, and narrow the gap.", "The ground state leaves out spin–orbit coupling, which may narrow its gap.", "The gap in r²SCAN+rVV10 is typically 20 to 30% too narrow, by our tests."], "structure": {"cell": {"a": 7.827, "b": 13.557, "c": 8.833, "beta": 107.19}, "sites": [["Rb", "2a", 0, 0, 0], ["Rb", "4g", 0, 0.331, 0], ["Sm", "4h", 0, 0.1663, 0.5], ["Er", "2d", 0, 0.5, 0.5], ["Te", "4i", 0.2416, 0, 0.7043], ["Te", "8j", 0.2311, 0.3366, 0.7033]], "relaxed_in": "r²SCAN+rVV10", "starting_structure": "a calculated one from the Alexandria database"}, "values": {"electron_mass_mₑ": 0.49, "electron_masses_by_direction_mₑ": {"along a": 0.42, "along b": 0.42, "normal to the ab plane": 0.72}, "electron_density_of_states_mass_mₑ": 1.3, "effective_density_of_conduction_states_at_300_K_per_cm3": 3.9e+19, "conduction_bottom_at": "zone-boundary point k = (0, 1, 0)", "distance_to_the_next_conduction_band_eV": 0.21, "hole_mass_mₑ": 0.53, "hole_masses_by_direction_mₑ": {"along a": 0.38, "along b": 0.38, "normal to the ab plane": 2.5}, "hole_density_of_states_mass_mₑ": 1.0, "effective_density_of_valence_states_at_300_K_per_cm3": 2.7e+19, "valence_top_at": "Γ", "distance_to_the_next_valence_band_eV": 0.0}, "ground_state": {"method": "r²SCAN+rVV10", "program": "our DFT code", "energy_above_hull_meV_per_atom": 1, "magnetic_order_without_4f_moments": "none"}, "notes_on_the_results": {"notes": ["Two bands meet at the valence top, to within 5 meV."]}, "run_times": {"this_property": ["Our DFT code, r²SCAN+rVV10 single point with band energies, 6 runs (12 atoms, 3×3×3 k-mesh): from 12 s (bands at 39 k-points) to 50 s (bands at 320 k-points) on 16 vCPUs (Intel Xeon), summing to 2.9 min.", "BoltzTraP2, band interpolation and Boltzmann transport (12 atoms, 6 bands, 794 irreducible k-points): 22 s on 4 vCPUs (AMD EPYC).", "Together these used 48 vCPU-minutes."]}}